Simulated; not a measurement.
{"formula": "LiMnP4O12", "space_group": "P1", "property": "refractive index and optical absorption", "method": {"name": "r²SCAN+U by independent particles, moved to HSE06's gap, without excitons, local fields, phonons or spin–orbit coupling", "program": "dft", "known_error": "We have no test on magnets, and in our tests on 54 other crystals with direct gaps over 1.2 eV, it missed the refractive index measured below the gap by 3% on average."}, "notes": ["In a magnet one shift for all transitions is crude, and those within an ion's own shell, which colour many such crystals, are missing.", "The onsets share the error of HSE06's gap. In our tests on 44 magnetic insulators of 3d metals, HSE06 missed the measured gap, mostly an edge of absorption, by 0.7 eV on average, and was usually too wide.", "The remaining notes are on the crystal's structure and ground state.", "In our tests on oxides, the gap in r²SCAN with a U missed measured ones by 0.5 eV on average, and was about as often too wide as too narrow.", "r²SCAN+U can choose the wrong magnetic order, or give one to a crystal that really has none."], "caution": "The crystal's structure or ground state is in some doubt; see the notes after the results.", "structure": {"cell": {"a": 5.175, "b": 6.874, "c": 7.356, "alpha": 97.62, "beta": 102.68, "gamma": 108.95}, "sites": [["Li", "1a", 0.0016, 0.0079, -0.0045], ["Mn", "1a", 0.3671, 0.9891, 0.3842], ["P", "1a", 0.0217, 0.2802, 0.5184], ["P", "1a", 0.0435, 0.7095, 0.6292], ["P", "1a", 0.6937, 0.2695, 0.134], ["P", "1a", 0.7063, 0.6971, 0.2462], ["O", "1a", 0.0053, 0.8191, 0.7993], ["O", "1a", 0.0509, 0.4858, 0.6612], ["O", "1a", 0.2881, 0.2377, 0.5586], ["O", "1a", 0.2958, 0.8097, 0.5569], ["O", "1a", 0.428, 0.1585, 0.1934], ["O", "1a", 0.4412, 0.7402, 0.2005], ["O", "1a", 0.6757, 0.4903, 0.1024], ["O", "1a", 0.7514, 0.1607, 0.9715], ["O", "1a", 0.7593, 0.1027, 0.5211], ["O", "1a", 0.7626, 0.6419, 0.4506], ["O", "1a", 0.9662, 0.3428, 0.3159], ["O", "1a", 0.9699, 0.8724, 0.2346]], "relaxed_in": "r²SCAN+U (U = 1.7 eV on Mn)", "starting_structure": "a calculated one from the Alexandria database"}, "values": {"refractive_index_at_long_wavelengths": 1.6, "electronic_permittivity": 2.55, "refractive_index_at_589_nm": 1.62, "refractive_index_at_589_nm_by_polarisation": {"at 43° from b": 1.57, "at 42° from c": 1.6, "at 32° from a": 1.68}, "birefringence_at_long_wavelengths": 0.09, "birefringence_at_589_nm": 0.108, "abbe_number": 39, "onset_of_direct_absorption_at_1_per_μm_eV": 4.28, "onset_above_band_gap_eV": 0.89, "onset_of_direct_absorption_at_10_per_μm_eV": 4.55, "direct_absorption_at_589_nm_per_μm": 0, "efficiency_of_an_ideal_solar_cell_0.5_μm_thick_by_direct_absorption_percent": 0.1}, "ground_state": {"method": "r²SCAN+U", "program": "dft", "energy_above_hull_meV_per_atom": 22, "magnetic_order": "antiferromagnetic", "kind_of_order_is_decided_in_this_method": false}, "notes_on_the_results": {"notes": ["Every transition is moved up by 1.62 eV, which makes the least direct gap 3.40 eV, as in HSE06. That is also its band gap, to within 0.02 eV.", "The transition across r²SCAN+U's least direct gap is forbidden or nearly so: its Kane energy 2|p|²/m is under 0.01 eV. No transition at that point up to 3.0 eV higher has a mean Kane energy of 1 eV.", "Direct absorption that is under 1 per μm, but can still matter in a thick piece, begins at the least direct gap of 3.40 eV.", "Some polarisation reaches 1 per μm at 4.13 eV, and at 4.44 eV all of them do, a spread of 0.31 eV. The first polarisation lies nearly perpendicular to the bc plane and the last at 19° from c, 80° apart. In between, the strongest absorption falls back to 0.91 per μm, at 4.26 eV.", "Up to 10 eV, the mean ε₂, smoothed by 0.1 eV, has peaks of 1.1 at 4.7 eV, 0.52 at 6.0 eV, 0.87 at 7.4 eV and 0.80 at 8.3 eV.", "The remaining notes are on the crystal's structure and ground state.", "Another structure of this formula, one from the Materials Project in space group Pbcn, lies 19 meV per atom below the crystal.", "The magnetic order is undecided, since the lowest states are too close to rank with confidence."]}, "run_times": {"this_property": ["HSE06 single point with band energies (36 atoms, 18 k-points, bands at 6 k-points, spin-polarised): 2.5 min on 16 vCPUs (Intel Xeon).", "r²SCAN+U single point with independent-particle optics (36 atoms, 96 k-points, 48-point k-mesh for the optics, 223 bands, k·p interpolation between the k-points, spin-polarised): 4.4 min on 16 vCPUs (Intel Xeon).", "r²SCAN+U single point with independent-particle optics (36 atoms, 96 k-points, 1 k-point for the optics, 60 empty bands, spin-polarised): 4.8 min on 16 vCPUs (Intel Xeon).", "Together these used 3.1 vCPU-hours."]}}